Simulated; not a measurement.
{"formula": "Rb2U3O8(TeO3)2", "space_group": "P-1", "property": "infrared spectrum", "method": {"name": "r²SCAN, from the harmonic vibrations at Γ and the Born charges", "program": "dft", "known_error": "In our tests of r²SCAN on 200 measured infrared and Raman lines of 41 crystals, half of the frequencies were within 1.6% and nine in ten within 7%, soft ones worst, but no intensity was compared with a measurement."}, "notes": ["By symmetry, the optical modes are 30Ag, seen in Raman spectra alone; and 30Au, seen in infrared spectra alone.", "Only a few kinds of bond are examined in naming a mode's motion, so it may also stretch others.", "The lines are at their harmonic, transverse frequencies. Stability away from Γ wasn't calculated. Intensities are areas, averaged over directions and for a mole of the formula as it's written. A relative one has the largest as 100, and is null where symmetry forbids the line. Only the main shares of the kinetic energy are given.", "In our test on UO₂F₂, two programs' U–O stretches differed by 5 to 7%.", "The values leave out spin–orbit coupling.", "The remaining notes are on the crystal's structure and ground state.", "Where empty 5f levels set the gap, that in r²SCAN can be far narrower than a hybrid functional's, and we haven't tested it against measurement.", "With spin–orbit coupling a gap in r²SCAN is usually too narrow, so it needn't be nearer the real one than the gap without."], "structure": {"cell": {"a": 7.016, "b": 7.211, "c": 8.219, "alpha": 106.64, "beta": 101.5, "gamma": 98.88}, "sites": [["Rb", "2i", 0.2971, 0.6139, 0.1681], ["U", "1a", 0, 0, 0], ["U", "2i", 0.3971, 0.8287, 0.765], ["Te", "2i", 0.1594, 0.3197, 0.4814], ["O", "2i", 0.0354, 0.7928, 0.7356], ["O", "2i", 0.0374, 0.2162, 0.9277], ["O", "2i", 0.1948, 0.5859, 0.4888], ["O", "2i", 0.3193, 0.9903, 0.0261], ["O", "2i", 0.3613, 0.2605, 0.3714], ["O", "2i", 0.3821, 0.0316, 0.6783], ["O", "2i", 0.395, 0.6108, 0.8372]], "relaxed_in": "r²SCAN", "starting_structure": "a measured one from the Crystallography Open Database"}, "values": {"infrared_active_lines": 30, "strongest_line_cm-1": 834, "its_intensity_km_per_mol": 2457, "total_intensity_km_per_mol": 16476, "highest_polar_longitudinal_frequency_cm-1": 909, "lines": [{"frequency_cm-1": 33, "symmetry": "Au", "relative_intensity": 5, "raman_active": false, "kinetic_energy": "O 44%, U 40%"}, {"frequency_cm-1": 51, "symmetry": "Au", "relative_intensity": 0, "raman_active": false, "kinetic_energy": "Rb 31%, U 29%, O 21%"}, {"frequency_cm-1": 53, "symmetry": "Ag", "relative_intensity": null, "raman_active": true, "kinetic_energy": "Rb 48%, U 23%, O 21%"}, {"frequency_cm-1": 66, "symmetry": "Ag", "relative_intensity": null, "raman_active": true, "kinetic_energy": "Rb 41%, U 27%, O 18%"}, {"frequency_cm-1": 70, "symmetry": "Ag", "relative_intensity": null, "raman_active": true, "kinetic_energy": "O 40%, Te 24%, Rb 22%"}, {"frequency_cm-1": 75, "symmetry": "Au", "relative_intensity": 0, "raman_active": false, "kinetic_energy": "Rb 72%, U 21%"}, {"frequency_cm-1": 78, "symmetry": "Ag", "relative_intensity": null, "raman_active": true, "kinetic_energy": "Rb 53%, U 20%, Te 19%"}, {"frequency_cm-1": 84, "symmetry": "Ag", "relative_intensity": null, "raman_active": true, "kinetic_energy": "Rb 63%"}, {"frequency_cm-1": 86, "symmetry": "Au", "relative_intensity": 3, "raman_active": false, "kinetic_energy": "Rb 69%, U 17%"}, {"frequency_cm-1": 92, "symmetry": "Ag", "relative_intensity": null, "raman_active": true, "kinetic_energy": "O 47%, Rb 31%"}, {"frequency_cm-1": 93, "symmetry": "Au", "relative_intensity": 0, "raman_active": false, "kinetic_energy": "U 45%, Rb 38%"}, {"frequency_cm-1": 94, "symmetry": "Au", "relative_intensity": 1, "raman_active": false, "kinetic_energy": "Te 31%, Rb 26%, U 23%"}, {"frequency_cm-1": 101, "symmetry": "Ag", "relative_intensity": null, "raman_active": true, "kinetic_energy": "U 35%, Rb 22%, Te 22%"}, {"frequency_cm-1": 116, "symmetry": "Au", "relative_intensity": 4, "raman_active": false, "kinetic_energy": "U 46%, O 25%, Te 20%"}, {"frequency_cm-1": 122, "symmetry": "Ag", "relative_intensity": null, "raman_active": true, "kinetic_energy": "U 47%, O 43%"}, {"frequency_cm-1": 124, "symmetry": "Au", "relative_intensity": 2, "raman_active": false, "kinetic_energy": "O 65%, U 16%, Te 16%"}, {"frequency_cm-1": 135, "symmetry": "Ag", "relative_intensity": null, "raman_active": true, "kinetic_energy": "O 45%, Te 29%, U 21%"}, {"frequency_cm-1": 147, "symmetry": "Ag", "relative_intensity": null, "raman_active": true, "kinetic_energy": "O 57%, Te 24%, U 17%"}, {"frequency_cm-1": 149, "symmetry": "Au", "relative_intensity": 2, "raman_active": false, "kinetic_energy": "U 40%, O 31%, Te 29%"}, {"frequency_cm-1": 156, "symmetry": "Ag", "relative_intensity": null, "raman_active": true, "kinetic_energy": "O 55%, Te 23%, U 17%"}, {"frequency_cm-1": 164, "symmetry": "Au", "relative_intensity": 13, "raman_active": false, "kinetic_energy": "U 50%, O 29%, Te 21%"}, {"frequency_cm-1": 172, "symmetry": "Ag", "relative_intensity": null, "raman_active": true, "kinetic_energy": "O 73%"}, {"frequency_cm-1": 174, "symmetry": "Au", "relative_intensity": 7, "raman_active": false, "kinetic_energy": "O 81%"}, {"frequency_cm-1": 199, "symmetry": "Au", "relative_intensity": 22, "raman_active": false, "kinetic_energy": "O 85%"}, {"frequency_cm-1": 202, "symmetry": "Ag", "relative_intensity": null, "raman_active": true, "kinetic_energy": "O 71%, Te 26%"}, {"frequency_cm-1": 210, "symmetry": "Ag", "relative_intensity": null, "raman_active": true, "kinetic_energy": "O 82%, Te 16%"}, {"frequency_cm-1": 215, "symmetry": "Au", "relative_intensity": 2, "raman_active": false, "kinetic_energy": "O 81%, Te 16%"}, {"frequency_cm-1": 223, "symmetry": "Au", "relative_intensity": 10, "raman_active": false, "kinetic_energy": "O 90%"}, {"frequency_cm-1": 237, "symmetry": "Ag", "relative_intensity": null, "raman_active": true, "kinetic_energy": "O 99%"}, {"frequency_cm-1": 246, "symmetry": "Au", "relative_intensity": 8, "raman_active": false, "kinetic_energy": "O 70%, U 22%"}, {"frequency_cm-1": 257, "symmetry": "Au", "relative_intensity": 49, "raman_active": false, "kinetic_energy": "O 90%"}, {"frequency_cm-1": 261, "symmetry": "Ag", "relative_intensity": null, "raman_active": true, "kinetic_energy": "O 88%"}, {"frequency_cm-1": 264, "symmetry": "Au", "relative_intensity": 34, "raman_active": false, "kinetic_energy": "O 90%"}, {"frequency_cm-1": 265, "symmetry": "Ag", "relative_intensity": null, "raman_active": true, "kinetic_energy": "O 87%"}, {"frequency_cm-1": 273, "symmetry": "Au", "relative_intensity": 3, "raman_active": false, "kinetic_energy": "O 89%"}, {"frequency_cm-1": 278, "symmetry": "Ag", "relative_intensity": null, "raman_active": true, "kinetic_energy": "O 87%"}, {"frequency_cm-1": 289, "symmetry": "Au", "relative_intensity": 11, "raman_active": false, "kinetic_energy": "O 88%"}, {"frequency_cm-1": 311, "symmetry": "Ag", "relative_intensity": null, "raman_active": true, "kinetic_energy": "O 99%"}, {"frequency_cm-1": 315, "symmetry": "Au", "relative_intensity": 7, "raman_active": false, "kinetic_energy": "O 91%"}, {"frequency_cm-1": 341, "symmetry": "Au", "relative_intensity": 65, "raman_active": false, "kinetic_energy": "O 99%"}, {"frequency_cm-1": 346, "symmetry": "Ag", "relative_intensity": null, "raman_active": true, "kinetic_energy": "O 98%"}, {"frequency_cm-1": 368, "symmetry": "Ag", "relative_intensity": null, "raman_active": true, "kinetic_energy": "O 92%"}, {"frequency_cm-1": 370, "symmetry": "Ag", "relative_intensity": null, "raman_active": true, "kinetic_energy": "O 96%"}, {"frequency_cm-1": 384, "symmetry": "Au", "relative_intensity": 53, "raman_active": false, "kinetic_energy": "O 89%"}, {"frequency_cm-1": 428, "symmetry": "Au", "relative_intensity": 32, "raman_active": false, "kinetic_energy": "O 98%"}, {"frequency_cm-1": 439, "symmetry": "Ag", "relative_intensity": null, "raman_active": true, "kinetic_energy": "O 97%"}, {"frequency_cm-1": 450, "symmetry": "Au", "relative_intensity": 47, "raman_active": false, "kinetic_energy": "O 97%"}, {"frequency_cm-1": 531, "symmetry": "Ag", "relative_intensity": null, "raman_active": true, "kinetic_energy": "O 99%"}, {"frequency_cm-1": 652, "symmetry": "Ag", "relative_intensity": null, "raman_active": true, "kinetic_energy": "O 89%", "motion": "stretches Te–O"}, {"frequency_cm-1": 660, "symmetry": "Au", "relative_intensity": 70, "raman_active": false, "kinetic_energy": "O 94%", "motion": "stretches Te–O"}, {"frequency_cm-1": 662, "symmetry": "Au", "relative_intensity": 52, "raman_active": false, "kinetic_energy": "O 90%", "motion": "stretches Te–O"}, {"frequency_cm-1": 674, "symmetry": "Ag", "relative_intensity": null, "raman_active": true, "kinetic_energy": "O 94%", "motion": "stretches Te–O"}, {"frequency_cm-1": 742, "symmetry": "Ag", "relative_intensity": null, "raman_active": true, "kinetic_energy": "O 97%"}, {"frequency_cm-1": 768, "symmetry": "Au", "relative_intensity": 17, "raman_active": false, "kinetic_energy": "O 95%", "motion": "stretches Te–O and U–O"}, {"frequency_cm-1": 787, "symmetry": "Ag", "relative_intensity": null, "raman_active": true, "kinetic_energy": "O 99%", "motion": "stretches U–O"}, {"frequency_cm-1": 794, "symmetry": "Au", "relative_intensity": 49, "raman_active": false, "kinetic_energy": "O 95%", "motion": "stretches Te–O and U–O"}, {"frequency_cm-1": 825, "symmetry": "Ag", "relative_intensity": null, "raman_active": true, "kinetic_energy": "O 95%", "motion": "stretches U–O and Te–O"}, {"frequency_cm-1": 829, "symmetry": "Au", "relative_intensity": 1, "raman_active": false, "kinetic_energy": "O 88%", "motion": "stretches U–O"}, {"frequency_cm-1": 834, "symmetry": "Au", "relative_intensity": 100, "raman_active": false, "kinetic_energy": "O 88%", "motion": "stretches U–O"}, {"frequency_cm-1": 840, "symmetry": "Ag", "relative_intensity": null, "raman_active": true, "kinetic_energy": "O 90%", "motion": "stretches U–O"}]}, "ground_state": {"method": "r²SCAN", "program": "dft", "energy_above_hull_meV_per_atom": 0, "magnetic_order": "none"}, "notes_on_the_results": {"notes": ["The Born charges, as means over directions and each element's atoms, are 1.31 for Rb, 5.74 for U, 3.66 for Te and −1.94 for O. A line's dipole needn't follow from the mean Born charges, since their principal values run from 4.27 to 7.18 for U, from 2.01 to 4.84 for Te and from −4.84 to −0.42 for O."]}, "run_times": {"this_property": ["r²SCAN DFPT Γ-point phonons, permittivity and Born charges with their ground state (21 atoms, 48 k-points, 4×4×4 k-mesh for the field's response in a reduced basis): 46 min on 16 vCPUs (Intel Xeon)."]}}